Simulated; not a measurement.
{"formula": "MgZn2N2", "space_group": "P-3m1", "property": "point defect", "of": {"defect": "Zn vacancy"}, "method": {"name": "r²SCAN supercell at one k-point, searched from several starting structures in PBEsol, corrected for its size, and set against HSE06's band edges", "program": "VASP 6.6.1, with our DFT code for the band edges and the permittivity, and pydefect 0.10.1 for the correction"}, "notes": ["Charges from +4 to −2 were calculated, in a supercell of 90 atoms whose images lie 9.9 Å apart. There, at one mean-value k-point, away from Γ, VASP relaxed 31 defect structures with PBEsol, and then, with r²SCAN, the best at each charge that the defect held. A relaxation stops, often at its first step in the second functional, once it is predicted to gain under 4 meV more in the first or 8 meV in the second, and that gain is counted. One that runs out of steps may have up to 50 meV left. The size correction (after Kumagai and Oba) uses a static permittivity of 18 to 59 by axis."], "caution": "Some of these results are doubtful; see the notes after them.", "values": {"host_band_gap_eV": 1.45, "stable_charges": [4, -2], "transition_levels": [{"charges": "+4/-2", "above_valence_band_eV": 0.29, "below_conduction_band_eV": 1.16}], "formation_energy_with_fermi_level_at_valence_band_top_eV": {"+4": 1.13, "+2": 1.94, "-2": 2.87}, "formation_energy_with_fermi_level_in_mid_gap_eV": 1.42, "growth_for_these_energies": {"chemical_potentials_from_elements_at_0_K_eV": {"Zn": 0.0}, "in_equilibrium_with": ["the phases into which the crystal would decompose, in its place", "elemental Zn", "solid Zn₃N₂ from the Materials Project"]}}, "structure": {"cell": {"a": 3.309, "c": 5.73}, "sites": [["Mg", "1a", 0, 0, 0], ["Zn", "2d", "1/3", "2/3", 0.3476], ["N", "2d", "1/3", "2/3", 0.7665]], "relaxed_in": "r²SCAN", "starting_structure": "a calculated one from the Alexandria database"}, "ground_state": {"method": "r²SCAN", "program": "our DFT code", "energy_above_hull_meV_per_atom": 30, "magnetic_order": "none"}, "notes_on_the_results": {"notes": ["Aligned by the mean electrostatic potential, HSE06's valence-band top lies 0.64 eV below r²SCAN's, and its conduction-band bottom 0.10 eV above r²SCAN's, whose gap is 0.71 eV with the supercell's settings. Unless it is said below, a deep level stays put while those edges move, so its depth changes by that edge's shift.", "The level (+4/−2) takes more than one electron at once (negative U), and there the charge +3 lies 0.24 eV higher, +2 lies 0.23 eV higher, +1 lies 1.23 eV higher, 0 lies 0.51 eV higher by a hydrogen-like estimate and −1 lies 0.23 eV higher by a hydrogen-like estimate.", "At a charge of −2, its 4 nearest N (at first 2.02 to 2.40 Å away) move about 0.1 Å outwards. At a charge of +4, one N atom nearby moves 2.1 Å, into the empty site, and then has 2 N at 1.34 Å.", "At a charge of +2 it or the atoms near it can rearrange, but the best such structure that was found misses being stable by 0.23 eV where it comes nearest: one N atom nearby moves 2.2 Å, into the empty site, and then has 2 N at 1.35 Å.", "By these energies the crystal can't form from N₂ at 1000 K and 1 bar (−1.03 eV for N), so, of the growths that its competing phases allow, the one that needs the least of that gas is taken, whether or not it is the best. These energies put the crystal 30 meV per atom above its competing phases of other formulas, so it is taken as level with them, which narrows the chemical potentials' range or fixes them.", "At a charge of +4 the defect can capture an electron from the conduction-band bottom, which frees 0.92 eV. Its luminescence isn't settled, since its level (+4/+3) turns on whether one of its orbitals moves with a band edge, which is in doubt, so these numbers are only for information. The atoms then move, by 4.1 amu^½ Å in mass-weighted distance, and give 0.72 eV to phonons, so the emission peaks at 0.20 eV. Of that relaxation, 0.17 eV is the correction for the cell's size, mostly for the ions' polarisation beyond it. The motion and its forces are only those within the cell. By the forces that set off that motion, the phonons' mean energy is 34 meV, and so the Huang–Rhys factor is 21. That makes the band 0.37 eV wide at half its height in the cold, and 0.49 eV at 300 K. The two states' parabolas cross 0.01 eV up, which is the classical barrier to capture without light. Any error in HSE06's gap passes into these energies. This capture is at the level (+4/+3), 0.53 eV above the valence-band top and 0.92 eV below the conduction-band bottom. That isn't among the levels above, since the state at a charge of +3 misses being stable by 0.24 eV where it comes nearest. In that state, with one unpaired electron and 57% of the atoms' spin on three N and three Zn, one N atom nearby moves 2.2 Å, into the empty site, and then has 2 N at 1.34 Å.", "At a charge of 0 or above, the vacancy's holes can bond the anions around it in many ways. So further starting structures brought those anions together, or moved one towards the empty site. The most promising new structures, if any, were also relaxed in r²SCAN, and count where it finds them clearly lower. A still lower one isn't ruled out. That near the valence-band top, and at so high a charge, (+4/−2) may not lie in the gap at all, given the error of the correction for the cell's size.", "These numbers aren't settled, and are only for information. With the Fermi level at the valence-band top, the formation energy came out at 1.65 eV at a charge of +3.", "With the Fermi level at the valence-band top, the formation energy is 3.23 eV at a charge of +1. By these runs that charge is never stable.", "With the Fermi level less than 0.01 eV below the conduction-band bottom its energy is below zero, so it would form until it had pushed the Fermi level back.", "The level (+4/−2) lies inside r²SCAN's own valence band, and would leave the gap if it moved with that edge to HSE06's. Only the nearest neighbours are listed, so longer bonds may be left out.", "The remaining notes are on the crystal's structure and ground state.", "At its size, the gap in r²SCAN is typically 20 to 40% too narrow, by our tests, and can be under half the real one."], "on_the_method": {"known_error": "This sort of defect wasn't checked systematically, but donors' levels deeper than 0.1 eV were 0.4 eV from measured ones on average, and anion vacancies' 0.6 eV; formation energies were 0.5 eV off for Schottky and Frenkel pairs, nearly all in halides, and a like calculation of neutral oxygen vacancies was 0.8 eV off."}}, "run_times": {"this_property": ["Our DFT code, r²SCAN single point (5 atoms, 196 k-points): 4 s on 4 vCPUs (AMD EPYC).", "Our DFT code, HSE06 single point (5 atoms, 320 k-points): 12 s on 16 vCPUs (AMD EPYC).", "Our DFT code, r²SCAN single point with band energies (5 atoms, 375 k-points, bands at 4 k-points): 5 s on 4 vCPUs (AMD EPYC).", "Our DFT code, r²SCAN DFPT Γ-point phonons, permittivity and Born charges with their ground state (5 atoms, 847 k-points, further k-points of its own for the field's response): 34 s on 4 vCPUs (Intel Xeon 6975P-C).", "pydefect, finite-size charge corrections, 36 runs: 2 to 4 s each on 4 vCPUs, summing to 90 s.", "Its runs, timed or not, include those on the perfect crystal, and any on an element, but not those behind its hull of competing phases."]}}